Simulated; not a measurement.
{"material": "amorphous Si₇₅Al₁₆Y₉ oxide", "family": "silicate, aluminate and oxynitride glasses", "design": {"Al": 16, "Mg": 0, "Sr": 0, "La": 0, "Y": 9, "Sc": 0, "Ta": 0, "Ti": 0, "nitrogen": 0}, "nominal_atomic_percent": {"Si": 26.09, "Al": 5.57, "Y": 3.13, "O": 65.22}, "method": "A learned potential (a NEP fitted to r²SCAN) cooled 16 melts of about 400 atoms from 3968 K at 7 K/ps in LAMMPS. Anions were kept from pairing in the melts, and any percentage of N in the name is of the anions. The densities and neighbours are the potential's, at 300 K, over the 16 that stayed amorphous. The mean coordination counts the anions around a cation, which lie within 2.4 Å of Al, 2.1 Å of Si and 3 Å of Y. The neighbours are counted in the same way. The rest are means over small cells, which the potential quenched faster. r²SCAN in the DFT code relaxed the atoms without spin, in a cell whose volume the potential had set, and HSE06 was run on the result. A gap lies between a cell's highest filled and lowest empty levels at Γ, so tail and defect states count. The formation energy is from the elements' crystals and O₂ and N₂ molecules, with no correction. The quench is many orders of magnitude faster than any real melt's, and the glass has no hydrogen or pores, so a deposited film may be denser or lighter. This composition may crystallise or unmix when it is really melted.", "check_against_measurements": {"summary": "This method's density was compared with 56 measurements on bulk silicate, aluminate and oxynitride glasses, of which 23 were new after the potential's last refit. It was 4% low on average and 11% low at worst, in the only glass with Ta, and a change between two glasses was off by 3.7% (root mean square). Only one glass had Ti, and every one with nitrogen also had Mg, Sr, Sc, Y or La. The number density is the same quantity over the known mean mass, so it has the same errors. No deposited film was compared, and nor was any gap, formation energy or coordination number.", "properties": {"density": {"bar": "met", "least_change_taken_as_resolved": "8%"}, "number density": {"bar": "met", "least_change_taken_as_resolved": "8%"}}}, "density_g_per_cm3": {"mean": 2.504, "standard_error": 0.01}, "atoms_per_nm3": {"mean": 68.429, "standard_error": 0.277}, "mean_coordination": {"mean": 4.207, "standard_error": 0.006}, "formation_energy_ev_per_atom": {"mean": -3.001, "standard_error": 0.009}, "r2scan_gap_ev": {"mean": 4.771, "standard_error": 0.133}, "hse06_gap_ev": {"mean": 5.873, "standard_error": 0.127}, "each_glass_density_g_per_cm3": [2.514, 2.473, 2.536, 2.488, 2.501, 2.48, 2.522, 2.528, 2.531, 2.48, 2.541, 2.489, 2.495, 2.442, 2.606, 2.444], "neighbours": {"Al": {"O": {"number": 4.056, "distance_angstrom": 1.775}}, "Si": {"O": {"number": 4.002, "distance_angstrom": 1.627}}, "Y": {"O": {"number": 6.19, "distance_angstrom": 2.384}}}, "small_cells": {"asked": 6, "relaxed": 6, "with_hse06": 6, "whose_relaxation_ended_early": 0, "with_crystalline_order": 0}, "run_times": ["a learned potential's quench at 7 K/ps in LAMMPS, 4 melts to a run, 4 runs (400 to 402 atoms): 2,913 to 4,844 s each on 4 vCPUs (AMD EPYC, Intel Xeon).", "a learned potential's quench of 6 small cells in LAMMPS (78 atoms): 166 s on 4 vCPUs (AMD EPYC).", "r²SCAN relaxation, 6 runs (78 to 83 atoms): 16 to 62 s each on 16 vCPUs (AMD EPYC, Intel Xeon).", "r²SCAN single point, 6 runs (78 to 83 atoms): 6 to 31 s each on 16 vCPUs (AMD EPYC, Intel Xeon).", "HSE06 single point, 6 runs (78 to 83 atoms): 12 to 67 s each on 16 vCPUs (AMD EPYC, Intel Xeon)."]}